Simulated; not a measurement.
{"formula": "Pr2O3", "space_group": "Ia-3", "property": "band gap under pressure", "method": {"name": "r²SCAN, from cells of slightly less and more volume with the shape and atoms relaxed, at 0 K", "program": "our DFT code", "known_error": "In our tests of r²SCAN on nine mostly stiff crystals without moments, the gap's dE/d ln V was on average 1.0 eV from the measured one and its dE/dP 7 meV per GPa, though a soft crystal's error per GPa can be many times that; none of those tests used our PAW files with 4f in the core."}, "notes": ["With 4f held in the core, the band edges are those of the other electrons, and the real crystal may have a 4f level between them.", "The remaining notes are on the crystal's structure and ground state.", "Pr is calculated as trivalent, with its 4f electrons held in the core, so their moment and levels are left out. Its PAW file is pslibrary's, regenerated with an added f projector that was set by agreement with VASP.", "Pr's filled 4f level can really lie above the anions' bands, and narrow the gap greatly.", "The gap in r²SCAN is usually too narrow, unless a real 4f level lies inside it."], "structure": {"cell": {"a": 11.264}, "sites": [["Pr", "8a", 0, 0, 0], ["Pr", "24d", 0.2804, 0, 0.25], ["O", "48e", 0.1007, 0.1406, 0.6284]], "relaxed_in": "r²SCAN", "starting_structure": "a calculated one from the Materials Project"}, "values": {"gap_slope_with_pressure_meV_per_GPa": 24.2, "gap_slope_with_log_volume_eV": -3.11, "least_direct_gap_slope_with_log_volume_eV": -3.04, "hydrostatic_bulk_modulus_GPa": 128}, "ground_state": {"method": "r²SCAN", "program": "our DFT code", "energy_above_hull_meV_per_atom": 0, "band_gap_eV": 4.07, "magnetic_order_without_4f_moments": "none"}, "notes_on_the_results": {"notes": ["With 2% less and more volume (steps of 0.02 in ln V), and the shape and atoms relaxed, the pressure changes by +2.68 and −2.45 GPa, which is a bulk modulus of 128 GPa.", "The r²SCAN gap changes by +62 meV when squeezed and by −62 meV when stretched, so dE/d ln V is −3.11 eV and dE/dP is 24.2 meV per GPa.", "The least direct gap changes by +60 meV when squeezed and by −61 meV when stretched, so its dE/d ln V is −3.04 eV and its dE/dP is 23.7 meV per GPa."]}, "run_times": {"this_property": ["Our DFT code, r²SCAN relaxation in a fixed cell, 3 runs (40 atoms, 4×4×4 k-mesh): from 23 s (3 steps) to 29 s (4 steps) on 16 vCPUs (AMD EPYC), summing to 79 s.", "Our DFT code, r²SCAN single point with band energies, 3 runs (40 atoms, 3×3×3 k-mesh, bands at 20 k-points): 14 to 16 s each on 16 vCPUs (AMD EPYC), summing to 45 s.", "Together these used 33 vCPU-minutes."]}}